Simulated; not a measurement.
{"formula": "ZrTi2NiPd3As4", "space_group": "Pm", "property": "band gap", "method": {"name": "HSE06, without phonons or spin–orbit coupling", "program": "dft", "known_error": "In our tests HSE06 closed several narrow gaps, of up to 0.3 eV, and an optical one of 0.75 eV. A zero can also be false where the real crystal has a lower symmetry."}, "values": {"band_gap_eV": 0.0}, "structure": {"cell": {"a": 6.452, "b": 3.816, "c": 7.431, "beta": 90.46}, "sites": [["Zr", "1a", 0, 0, 0], ["Ti", "1a", 0.493, 0, 0.1383], ["Ti", "1b", 0.9217, 0.5, 0.621], ["Ni", "1a", 0.087, 0, 0.371], ["Pd", "1a", 0.593, 0, 0.7459], ["Pd", "1b", 0.3033, 0.5, 0.8798], ["Pd", "1b", 0.8324, 0.5, 0.2561], ["As", "1a", 0.1959, 0, 0.6689], ["As", "1a", 0.6912, 0, 0.4331], ["As", "1b", 0.2344, 0.5, 0.2237], ["As", "1b", 0.7033, 0.5, 0.9382]], "relaxed_in": "r²SCAN", "starting_structure": "a calculated one from the Open Quantum Materials Database"}, "ground_state": {"method": "r²SCAN", "program": "dft", "energy_above_hull_meV_per_atom": 27, "band_gap_eV": 0.0, "magnetic_order": "none"}, "notes_on_the_results": {"notes": ["The valence and conduction bands overlap, by at least 0.27 eV."]}, "run_times": {"this_property": ["HSE06 single point with band energies (11 atoms, 105 k-points, bands at 15 k-points): 49 s on 16 vCPUs (AMD EPYC)."]}}